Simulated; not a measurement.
{"formula": "Sr2Sn2N", "space_group": "P2_1/m", "property": "orbital make-up of the electronic states", "method": {"name": "r²SCAN+rVV10, with Löwdin's projections of the states", "program": "our DFT code", "known_error": "In our tests on 61 crystals, our DFT code and VASP agreed within 0.05 eV on a centre and 1 point on a share nine times in ten, but another choice of orbitals often changes a share by 10 to 60% of itself, and typically moves a centre by 0.1 eV, or by 0.3 for an early metal's d and 0.7 for a metal's p."}, "notes": ["Our DFT code projects the states on free atoms' orbitals, made orthogonal by Löwdin's method, and our own script averages over energy, so counts and shares are approximate.", "A shell's centre is the mean energy of the middle 80% of its filled states, over all its element's atoms, and its marks are the means around their 10% and 90% points. Its count includes its share of the bonds, so a formally empty shell has one too.", "What a shell has below the lowest energy that is counted, as in the 2s bands of N, O and F, is left out, so its count can be short.", "Energies are from the Fermi level, and states are counted down to −12 eV, or −17 for Sn 5s. A shell may have gaps between its marks, so its centre is a mean and needn't be a level. Weight in a distant band can pull a mark far out, and the centre too.", "Densities of states are of both spins, and are converged to about 5%, except beside narrow peaks and in dips. Those at the Fermi level are averaged over about 0.1 eV, so beside a steep edge they take in its tail.", "The rest of the states lies in shells that aren't named, such as most elements' outer s, or in no orbital, as between the atoms. Most metals' empty p shells aren't projected on, so their neighbours' counts and shares take in part of that weight.", "The empty d shell of Sr is projected on for the shares, and not for the counts.", "The d shell of Sr is wide enough to take in part of the neighbours' states, so its weight at the Fermi level can be too high.", "These states are calculated without spin–orbit coupling, which would split Sn 5p."], "values": {"filled_shells": {"Sn 5s": {"electrons_per_atom": 1.5, "centre_eV": -7.42, "lower_mark_eV": -10.1, "upper_mark_eV": -3.7}, "Sn 5p": {"electrons_per_atom": 3.0, "centre_eV": -2.49, "lower_mark_eV": -6.1, "upper_mark_eV": -0.8}, "N 2p": {"electrons_per_atom": 4.6, "centre_eV": -2.82, "lower_mark_eV": -4.5, "upper_mark_eV": -1.5}}, "states_at_the_fermi_level_per_eV_per_atom": 0.31, "mean_states_per_eV_per_atom_in_ranges_from_the_fermi_level": {"−1.5 to 0 eV": 0.31, "−0.3 to 0 eV": 0.22, "0 to 0.3 eV": 0.37, "0 to 1.5 eV": 0.32}, "shares_at_the_fermi_level_percent": {"Sn 5p": 51, "Sr 4d": 32, "N 2p": 8, "Sn 5s": 3, "the rest": 6}, "states_at_the_fermi_level_per_eV_per_atom_of_its_element": {"Sr 4d": 0.25, "Sn 5s": 0.026, "Sn 5p": 0.39, "N 2p": 0.12}}, "structure": {"cell": {"a": 7.206, "b": 4.281, "c": 9.405, "beta": 110.14}, "sites": [["Sr", "2e", 0.1845, 0.25, 0.4611], ["Sr", "2e", 0.2199, 0.25, 0.8567], ["Sn", "2e", 0.5181, 0.25, 0.2918], ["Sn", "2e", 0.7323, 0.25, 0.8385], ["N", "2e", 0.8243, 0.25, 0.3375]], "relaxed_in": "r²SCAN+rVV10", "starting_structure": "a calculated one from the Alexandria database"}, "ground_state": {"method": "r²SCAN+rVV10", "program": "our DFT code", "energy_above_hull_meV_per_atom": 89, "magnetic_order": "none"}, "notes_on_the_results": {"notes": ["Within 1.5 eV of the Fermi level the density of states, per eV and atom and averaged over about 0.1 eV, is highest (0.69) at the lower end of that range. Within 1.5 eV of the Fermi level it is lowest (0.20) at +0.45 eV."]}, "run_times": {"this_property": ["Our DFT code, r²SCAN+rVV10 single point with density of states, 2 runs (10 atoms, 192 k-points, 1,200-point k-mesh for the density of states): 43 to 46 s each on 16 vCPUs (AMD EPYC).", "Of these, the runs added for the analysis of the shells (methods run: r²SCAN+rVV10) used 11 vCPU-minutes.", "Of these, the runs added for the analysis of the Fermi level (methods run: r²SCAN+rVV10) used 12 vCPU-minutes.", "A calculation may also rest on runs that weren't added for it."]}}